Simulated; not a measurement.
{"series": "the dangling bond left at site 109 in a stack of SiO₂ on relaxed Si₀.₅Ge₀.₅(001), and in stacks of the same bonding, by the channel's share of Ge", "what_changes": "the channel's share of Ge", "about": "These values are gathered from the members' own records, and the series may have further members that aren't given here. A pair of members is compared in the methods that have both. The methods disagree on it if two put it in opposite orders, each by more than any stated margin, and it's otherwise too close to tell if one is within that margin. Signs are counted likewise. A percentage is null where the mean size is within the margin. Agreement between methods doesn't show that they're right.", "quantities": [{"quantity": "the level +1/0, in eV over the valence edge that each member names", "methods_and_checks": [{"for": ["25%: a dangling bond on Ge, backed by three Si, 0.6 Å into the Si₀.₇₅Ge₀.₂₅ from interface 2, relaxed Si₀.₇₅Ge₀.₂₅(001) under SiO₂ (at H109), from the valence edge of Si₀.₇₅Ge₀.₂₅"], "about": "Plane-wave PAW DFT, with waves that fade out about a cutoff of 510 eV and end at 561, the one k-point (¼, ¼, ¼) and 0.01 eV of Gaussian smearing. The meta-GGA r²SCAN and the screened hybrid HSE06 each relaxed all the atoms, at a fixed lattice. Each cell is a periodic stack of 200 to 350 atoms or so, and a charge's images are corrected for in a model of layered dielectrics. Each charge has the lowest form that a search found near that site with the charge kept at the defect. Where a level lies outside the stack's gap, one of its charges is only metastable, and may lie several eV over a form that gives its carrier to the bands. A layer's band edges are calculated apart, in the same functional on a k-mesh, and lined up by the potential at its inner atoms. They are the bulk material's, and lack a thin layer's confinement, though a monolayer's are those of the lone sheet. A crystal's have r²SCAN's shift from spin–orbit coupling, which nothing else has, and a glass's lie in the tails of its bands. Against 10 measured levels of dangling bonds at Si and SiC under SiO₂, HSE06 was 0.58 eV off on average (28% of the gap). That failed our check, as it did no better between like cases than predicting no change. On Si its +1/0 levels were on average 0.31 eV too low (28%), and its 0/−1 levels 0.13 eV too high (12%). On SiC those of a C adatom over a second-layer C, which may not be the measured centre, were 2.01 eV too high (62%). Against 46 measured levels of main-group defects in bulk crystals, placed in the middle of such stacks' channels, HSE06 gave a value for 43, and was 0.13 eV off on average (7% of the gap). That missed our marks, but beat predicting no change between like cases. Against 24 measured levels of transition metals placed likewise, HSE06 was 0.18 eV off on average (13% of the gap). That passed our check. Against 9 measured levels in insulators, which are less surely assigned, HSE06 gave a value for 7, and was 0.54 eV off on average (8% of the insulator's calculated gap), mostly too low. That missed our marks, but beat predicting no change between like cases. Against 36 measured valence offsets at insulators, HSE06 was 0.73 eV off on average (36% of their size), mostly too low. That missed our marks, but beat predicting no change between like cases. HSE06's isotropic hyperfine couplings were a median of 22% from 9 measured ones. That missed our marks, but beat predicting no change between like cases. On SiO₂ on relaxed Si₀.₇₅Ge₀.₂₅(001): The alloy's order has two planes of pure Si and two of half Ge in turn, which a trend with depth will follow."}, {"for": ["50%: a dangling bond on Ge, backed by two Si and one Ge, 0.5 Å into the Si₀.₅Ge₀.₅ from interface 2, relaxed Si₀.₅Ge₀.₅(001) under SiO₂ (at H109), from the valence edge of Si₀.₅Ge₀.₅"], "about": "Plane-wave PAW DFT, with waves that fade out about a cutoff of 510 eV and end at 561, the one k-point (¼, ¼, ¼) and 0.01 eV of Gaussian smearing. The meta-GGA r²SCAN and the screened hybrid HSE06 each relaxed all the atoms, at a fixed lattice. Each cell is a periodic stack of 200 to 350 atoms or so, and a charge's images are corrected for in a model of layered dielectrics. Each charge has the lowest form that a search found near that site with the charge kept at the defect. Where a level lies outside the stack's gap, one of its charges is only metastable, and may lie several eV over a form that gives its carrier to the bands. A layer's band edges are calculated apart, in the same functional on a k-mesh, and lined up by the potential at its inner atoms. They are the bulk material's, and lack a thin layer's confinement, though a monolayer's are those of the lone sheet. A crystal's have r²SCAN's shift from spin–orbit coupling, which nothing else has, and a glass's lie in the tails of its bands. Against 10 measured levels of dangling bonds at Si and SiC under SiO₂, HSE06 was 0.58 eV off on average (28% of the gap). That failed our check, as it did no better between like cases than predicting no change. On Si its +1/0 levels were on average 0.31 eV too low (28%), and its 0/−1 levels 0.13 eV too high (12%). On SiC those of a C adatom over a second-layer C, which may not be the measured centre, were 2.01 eV too high (62%). Against 46 measured levels of main-group defects in bulk crystals, placed in the middle of such stacks' channels, HSE06 gave a value for 43, and was 0.13 eV off on average (7% of the gap). That missed our marks, but beat predicting no change between like cases. Against 24 measured levels of transition metals placed likewise, HSE06 was 0.18 eV off on average (13% of the gap). That passed our check. Against 9 measured levels in insulators, which are less surely assigned, HSE06 gave a value for 7, and was 0.54 eV off on average (8% of the insulator's calculated gap), mostly too low. That missed our marks, but beat predicting no change between like cases. Against 36 measured valence offsets at insulators, HSE06 was 0.73 eV off on average (36% of their size), mostly too low. That missed our marks, but beat predicting no change between like cases. HSE06's isotropic hyperfine couplings were a median of 22% from 9 measured ones. That missed our marks, but beat predicting no change between like cases."}, {"for": ["75%: a dangling bond on Ge, backed by two Ge and one Si, 0.5 Å into the Si₀.₂₅Ge₀.₇₅ from interface 2, relaxed Si₀.₂₅Ge₀.₇₅(001) under SiO₂ (at H109), from the valence edge of Si₀.₂₅Ge₀.₇₅"], "about": "Plane-wave PAW DFT, with waves that fade out about a cutoff of 510 eV and end at 561, the one k-point (¼, ¼, ¼) and 0.01 eV of Gaussian smearing. The meta-GGA r²SCAN and the screened hybrid HSE06 each relaxed all the atoms, at a fixed lattice. Each cell is a periodic stack of 200 to 350 atoms or so, and a charge's images are corrected for in a model of layered dielectrics. Each charge has the lowest form that a search found near that site with the charge kept at the defect. Where a level lies outside the stack's gap, one of its charges is only metastable, and may lie several eV over a form that gives its carrier to the bands. A layer's band edges are calculated apart, in the same functional on a k-mesh, and lined up by the potential at its inner atoms. They are the bulk material's, and lack a thin layer's confinement, though a monolayer's are those of the lone sheet. A crystal's have r²SCAN's shift from spin–orbit coupling, which nothing else has, and a glass's lie in the tails of its bands. Against 10 measured levels of dangling bonds at Si and SiC under SiO₂, HSE06 was 0.58 eV off on average (28% of the gap). That failed our check, as it did no better between like cases than predicting no change. On Si its +1/0 levels were on average 0.31 eV too low (28%), and its 0/−1 levels 0.13 eV too high (12%). On SiC those of a C adatom over a second-layer C, which may not be the measured centre, were 2.01 eV too high (62%). Against 46 measured levels of main-group defects in bulk crystals, placed in the middle of such stacks' channels, HSE06 gave a value for 43, and was 0.13 eV off on average (7% of the gap). That missed our marks, but beat predicting no change between like cases. Against 24 measured levels of transition metals placed likewise, HSE06 was 0.18 eV off on average (13% of the gap). That passed our check. Against 9 measured levels in insulators, which are less surely assigned, HSE06 gave a value for 7, and was 0.54 eV off on average (8% of the insulator's calculated gap), mostly too low. That missed our marks, but beat predicting no change between like cases. Against 36 measured valence offsets at insulators, HSE06 was 0.73 eV off on average (36% of their size), mostly too low. That missed our marks, but beat predicting no change between like cases. HSE06's isotropic hyperfine couplings were a median of 22% from 9 measured ones. That missed our marks, but beat predicting no change between like cases. On SiO₂ on relaxed Si₀.₂₅Ge₀.₇₅(001): The alloy's order has two planes of pure Ge and two of half Ge in turn, which a trend with depth will follow."}], "members": [{"member": "25%: a dangling bond on Ge, backed by three Si, 0.6 Å into the Si₀.₇₅Ge₀.₂₅ from interface 2, relaxed Si₀.₇₅Ge₀.₂₅(001) under SiO₂ (at H109), from the valence edge of Si₀.₇₅Ge₀.₂₅", "HSE06": -0.33, "HISS": -0.21, "TASK": -0.87, "r²SCAN": -0.61}, {"member": "50%: a dangling bond on Ge, backed by two Si and one Ge, 0.5 Å into the Si₀.₅Ge₀.₅ from interface 2, relaxed Si₀.₅Ge₀.₅(001) under SiO₂ (at H109), from the valence edge of Si₀.₅Ge₀.₅", "HSE06": -0.48, "HISS": -0.38, "TASK": -0.88, "r²SCAN": -0.71}, {"member": "75%: a dangling bond on Ge, backed by two Ge and one Si, 0.5 Å into the Si₀.₂₅Ge₀.₇₅ from interface 2, relaxed Si₀.₂₅Ge₀.₇₅(001) under SiO₂ (at H109), from the valence edge of Si₀.₂₅Ge₀.₇₅", "HSE06": -0.54, "HISS": -0.44, "TASK": -0.92, "r²SCAN": -0.72}], "agreement": {"margin": 0.05, "HISS against HSE06": {"on_each_member's_sign": {"agree": 3, "disagree": 0}, "on_each_pair's_order": {"agree": 3, "disagree": 0}, "mean_difference": 0.107, "mean_absolute_difference_as_percent_of_the_mean_size": 23.7, "mean_absolute_difference_in_changes_between_members_as_percent_of_their_mean_size": 9.5}, "TASK against HSE06": {"on_each_member's_sign": {"agree": 3, "disagree": 0}, "on_each_pair's_order": {"agree": 0, "disagree": 0, "too_close_to_tell": 3}, "mean_difference": -0.44, "mean_absolute_difference_as_percent_of_the_mean_size": 97.8, "mean_absolute_difference_in_changes_between_members_as_percent_of_their_mean_size": 76.2}, "r²SCAN against HSE06": {"on_each_member's_sign": {"agree": 3, "disagree": 0}, "on_each_pair's_order": {"agree": 2, "disagree": 0, "too_close_to_tell": 1}, "mean_difference": -0.23, "mean_absolute_difference_as_percent_of_the_mean_size": 51.1, "mean_absolute_difference_in_changes_between_members_as_percent_of_their_mean_size": 47.6}}}, {"quantity": "the level 0/−1, in eV over the valence edge that each member names", "methods_and_checks": [{"for": ["25%: a dangling bond on Ge, backed by three Si, 0.6 Å into the Si₀.₇₅Ge₀.₂₅ from interface 2, relaxed Si₀.₇₅Ge₀.₂₅(001) under SiO₂ (at H109), from the valence edge of Si₀.₇₅Ge₀.₂₅"], "about": "Plane-wave PAW DFT, with waves that fade out about a cutoff of 510 eV and end at 561, the one k-point (¼, ¼, ¼) and 0.01 eV of Gaussian smearing. The meta-GGA r²SCAN and the screened hybrid HSE06 each relaxed all the atoms, at a fixed lattice. Each cell is a periodic stack of 200 to 350 atoms or so, and a charge's images are corrected for in a model of layered dielectrics. Each charge has the lowest form that a search found near that site with the charge kept at the defect. Where a level lies outside the stack's gap, one of its charges is only metastable, and may lie several eV over a form that gives its carrier to the bands. A layer's band edges are calculated apart, in the same functional on a k-mesh, and lined up by the potential at its inner atoms. They are the bulk material's, and lack a thin layer's confinement, though a monolayer's are those of the lone sheet. A crystal's have r²SCAN's shift from spin–orbit coupling, which nothing else has, and a glass's lie in the tails of its bands. Against 10 measured levels of dangling bonds at Si and SiC under SiO₂, HSE06 was 0.58 eV off on average (28% of the gap). That failed our check, as it did no better between like cases than predicting no change. On Si its +1/0 levels were on average 0.31 eV too low (28%), and its 0/−1 levels 0.13 eV too high (12%). On SiC those of a C adatom over a second-layer C, which may not be the measured centre, were 2.01 eV too high (62%). Against 46 measured levels of main-group defects in bulk crystals, placed in the middle of such stacks' channels, HSE06 gave a value for 43, and was 0.13 eV off on average (7% of the gap). That missed our marks, but beat predicting no change between like cases. Against 24 measured levels of transition metals placed likewise, HSE06 was 0.18 eV off on average (13% of the gap). That passed our check. Against 9 measured levels in insulators, which are less surely assigned, HSE06 gave a value for 7, and was 0.54 eV off on average (8% of the insulator's calculated gap), mostly too low. That missed our marks, but beat predicting no change between like cases. Against 36 measured valence offsets at insulators, HSE06 was 0.73 eV off on average (36% of their size), mostly too low. That missed our marks, but beat predicting no change between like cases. HSE06's isotropic hyperfine couplings were a median of 22% from 9 measured ones. That missed our marks, but beat predicting no change between like cases. On SiO₂ on relaxed Si₀.₇₅Ge₀.₂₅(001): The alloy's order has two planes of pure Si and two of half Ge in turn, which a trend with depth will follow."}, {"for": ["50%: a dangling bond on Ge, backed by two Si and one Ge, 0.5 Å into the Si₀.₅Ge₀.₅ from interface 2, relaxed Si₀.₅Ge₀.₅(001) under SiO₂ (at H109), from the valence edge of Si₀.₅Ge₀.₅"], "about": "Plane-wave PAW DFT, with waves that fade out about a cutoff of 510 eV and end at 561, the one k-point (¼, ¼, ¼) and 0.01 eV of Gaussian smearing. The meta-GGA r²SCAN and the screened hybrid HSE06 each relaxed all the atoms, at a fixed lattice. Each cell is a periodic stack of 200 to 350 atoms or so, and a charge's images are corrected for in a model of layered dielectrics. Each charge has the lowest form that a search found near that site with the charge kept at the defect. Where a level lies outside the stack's gap, one of its charges is only metastable, and may lie several eV over a form that gives its carrier to the bands. A layer's band edges are calculated apart, in the same functional on a k-mesh, and lined up by the potential at its inner atoms. They are the bulk material's, and lack a thin layer's confinement, though a monolayer's are those of the lone sheet. A crystal's have r²SCAN's shift from spin–orbit coupling, which nothing else has, and a glass's lie in the tails of its bands. Against 10 measured levels of dangling bonds at Si and SiC under SiO₂, HSE06 was 0.58 eV off on average (28% of the gap). That failed our check, as it did no better between like cases than predicting no change. On Si its +1/0 levels were on average 0.31 eV too low (28%), and its 0/−1 levels 0.13 eV too high (12%). On SiC those of a C adatom over a second-layer C, which may not be the measured centre, were 2.01 eV too high (62%). Against 46 measured levels of main-group defects in bulk crystals, placed in the middle of such stacks' channels, HSE06 gave a value for 43, and was 0.13 eV off on average (7% of the gap). That missed our marks, but beat predicting no change between like cases. Against 24 measured levels of transition metals placed likewise, HSE06 was 0.18 eV off on average (13% of the gap). That passed our check. Against 9 measured levels in insulators, which are less surely assigned, HSE06 gave a value for 7, and was 0.54 eV off on average (8% of the insulator's calculated gap), mostly too low. That missed our marks, but beat predicting no change between like cases. Against 36 measured valence offsets at insulators, HSE06 was 0.73 eV off on average (36% of their size), mostly too low. That missed our marks, but beat predicting no change between like cases. HSE06's isotropic hyperfine couplings were a median of 22% from 9 measured ones. That missed our marks, but beat predicting no change between like cases."}, {"for": ["75%: a dangling bond on Ge, backed by two Ge and one Si, 0.5 Å into the Si₀.₂₅Ge₀.₇₅ from interface 2, relaxed Si₀.₂₅Ge₀.₇₅(001) under SiO₂ (at H109), from the valence edge of Si₀.₂₅Ge₀.₇₅"], "about": "Plane-wave PAW DFT, with waves that fade out about a cutoff of 510 eV and end at 561, the one k-point (¼, ¼, ¼) and 0.01 eV of Gaussian smearing. The meta-GGA r²SCAN and the screened hybrid HSE06 each relaxed all the atoms, at a fixed lattice. Each cell is a periodic stack of 200 to 350 atoms or so, and a charge's images are corrected for in a model of layered dielectrics. Each charge has the lowest form that a search found near that site with the charge kept at the defect. Where a level lies outside the stack's gap, one of its charges is only metastable, and may lie several eV over a form that gives its carrier to the bands. A layer's band edges are calculated apart, in the same functional on a k-mesh, and lined up by the potential at its inner atoms. They are the bulk material's, and lack a thin layer's confinement, though a monolayer's are those of the lone sheet. A crystal's have r²SCAN's shift from spin–orbit coupling, which nothing else has, and a glass's lie in the tails of its bands. Against 10 measured levels of dangling bonds at Si and SiC under SiO₂, HSE06 was 0.58 eV off on average (28% of the gap). That failed our check, as it did no better between like cases than predicting no change. On Si its +1/0 levels were on average 0.31 eV too low (28%), and its 0/−1 levels 0.13 eV too high (12%). On SiC those of a C adatom over a second-layer C, which may not be the measured centre, were 2.01 eV too high (62%). Against 46 measured levels of main-group defects in bulk crystals, placed in the middle of such stacks' channels, HSE06 gave a value for 43, and was 0.13 eV off on average (7% of the gap). That missed our marks, but beat predicting no change between like cases. Against 24 measured levels of transition metals placed likewise, HSE06 was 0.18 eV off on average (13% of the gap). That passed our check. Against 9 measured levels in insulators, which are less surely assigned, HSE06 gave a value for 7, and was 0.54 eV off on average (8% of the insulator's calculated gap), mostly too low. That missed our marks, but beat predicting no change between like cases. Against 36 measured valence offsets at insulators, HSE06 was 0.73 eV off on average (36% of their size), mostly too low. That missed our marks, but beat predicting no change between like cases. HSE06's isotropic hyperfine couplings were a median of 22% from 9 measured ones. That missed our marks, but beat predicting no change between like cases. On SiO₂ on relaxed Si₀.₂₅Ge₀.₇₅(001): The alloy's order has two planes of pure Ge and two of half Ge in turn, which a trend with depth will follow."}], "members": [{"member": "25%: a dangling bond on Ge, backed by three Si, 0.6 Å into the Si₀.₇₅Ge₀.₂₅ from interface 2, relaxed Si₀.₇₅Ge₀.₂₅(001) under SiO₂ (at H109), from the valence edge of Si₀.₇₅Ge₀.₂₅", "HSE06": 0.32, "HISS": 0.63, "TASK": 0.09, "r²SCAN": 0.06}, {"member": "50%: a dangling bond on Ge, backed by two Si and one Ge, 0.5 Å into the Si₀.₅Ge₀.₅ from interface 2, relaxed Si₀.₅Ge₀.₅(001) under SiO₂ (at H109), from the valence edge of Si₀.₅Ge₀.₅", "HSE06": 0.14, "HISS": 0.44, "TASK": -0.04, "r²SCAN": -0.09}, {"member": "75%: a dangling bond on Ge, backed by two Ge and one Si, 0.5 Å into the Si₀.₂₅Ge₀.₇₅ from interface 2, relaxed Si₀.₂₅Ge₀.₇₅(001) under SiO₂ (at H109), from the valence edge of Si₀.₂₅Ge₀.₇₅", "HSE06": 0.01, "HISS": 0.3, "TASK": -0.16, "r²SCAN": -0.2}], "agreement": {"margin": 0.05, "HISS against HSE06": {"on_each_member's_sign": {"agree": 2, "disagree": 0, "too_close_to_tell": 1}, "on_each_pair's_order": {"agree": 3, "disagree": 0}, "mean_difference": 0.3, "mean_absolute_difference_as_percent_of_the_mean_size": 191.5, "mean_absolute_difference_in_changes_between_members_as_percent_of_their_mean_size": 6.5}, "TASK against HSE06": {"on_each_member's_sign": {"agree": 1, "disagree": 0, "too_close_to_tell": 2}, "on_each_pair's_order": {"agree": 3, "disagree": 0}, "mean_difference": -0.193, "mean_absolute_difference_as_percent_of_the_mean_size": 123.4, "mean_absolute_difference_in_changes_between_members_as_percent_of_their_mean_size": 19.4}, "r²SCAN against HSE06": {"on_each_member's_sign": {"agree": 1, "disagree": 1, "too_close_to_tell": 1}, "on_each_pair's_order": {"agree": 3, "disagree": 0}, "mean_difference": -0.233, "mean_absolute_difference_as_percent_of_the_mean_size": 148.9, "mean_absolute_difference_in_changes_between_members_as_percent_of_their_mean_size": 16.1}}}, {"quantity": "the formation energy of charge +1, in eV, from the site with its H, with atoms exchanged with their elements and the Fermi level at the valence edge that each member names", "methods_and_checks": [{"for": ["25%: a dangling bond on Ge, backed by three Si, 0.6 Å into the Si₀.₇₅Ge₀.₂₅ from interface 2, relaxed Si₀.₇₅Ge₀.₂₅(001) under SiO₂ (at H109), from the valence edge of Si₀.₇₅Ge₀.₂₅"], "about": "Plane-wave PAW DFT, with waves that fade out about a cutoff of 510 eV and end at 561, the one k-point (¼, ¼, ¼) and 0.01 eV of Gaussian smearing. The meta-GGA r²SCAN and the screened hybrid HSE06 each relaxed all the atoms, at a fixed lattice. Each cell is a periodic stack of 200 to 350 atoms or so, and a charge's images are corrected for in a model of layered dielectrics. Each charge has the lowest form that a search found near that site with the charge kept at the defect. Where a level lies outside the stack's gap, one of its charges is only metastable, and may lie several eV over a form that gives its carrier to the bands. A layer's band edges are calculated apart, in the same functional on a k-mesh, and lined up by the potential at its inner atoms. They are the bulk material's, and lack a thin layer's confinement, though a monolayer's are those of the lone sheet. A crystal's have r²SCAN's shift from spin–orbit coupling, which nothing else has, and a glass's lie in the tails of its bands. Against 10 measured levels of dangling bonds at Si and SiC under SiO₂, HSE06 was 0.58 eV off on average (28% of the gap). That failed our check, as it did no better between like cases than predicting no change. On Si its +1/0 levels were on average 0.31 eV too low (28%), and its 0/−1 levels 0.13 eV too high (12%). On SiC those of a C adatom over a second-layer C, which may not be the measured centre, were 2.01 eV too high (62%). Against 46 measured levels of main-group defects in bulk crystals, placed in the middle of such stacks' channels, HSE06 gave a value for 43, and was 0.13 eV off on average (7% of the gap). That missed our marks, but beat predicting no change between like cases. Against 24 measured levels of transition metals placed likewise, HSE06 was 0.18 eV off on average (13% of the gap). That passed our check. Against 9 measured levels in insulators, which are less surely assigned, HSE06 gave a value for 7, and was 0.54 eV off on average (8% of the insulator's calculated gap), mostly too low. That missed our marks, but beat predicting no change between like cases. Against 36 measured valence offsets at insulators, HSE06 was 0.73 eV off on average (36% of their size), mostly too low. That missed our marks, but beat predicting no change between like cases. HSE06's isotropic hyperfine couplings were a median of 22% from 9 measured ones. That missed our marks, but beat predicting no change between like cases. On SiO₂ on relaxed Si₀.₇₅Ge₀.₂₅(001): The alloy's order has two planes of pure Si and two of half Ge in turn, which a trend with depth will follow."}, {"for": ["50%: a dangling bond on Ge, backed by two Si and one Ge, 0.5 Å into the Si₀.₅Ge₀.₅ from interface 2, relaxed Si₀.₅Ge₀.₅(001) under SiO₂ (at H109), from the valence edge of Si₀.₅Ge₀.₅"], "about": "Plane-wave PAW DFT, with waves that fade out about a cutoff of 510 eV and end at 561, the one k-point (¼, ¼, ¼) and 0.01 eV of Gaussian smearing. The meta-GGA r²SCAN and the screened hybrid HSE06 each relaxed all the atoms, at a fixed lattice. Each cell is a periodic stack of 200 to 350 atoms or so, and a charge's images are corrected for in a model of layered dielectrics. Each charge has the lowest form that a search found near that site with the charge kept at the defect. Where a level lies outside the stack's gap, one of its charges is only metastable, and may lie several eV over a form that gives its carrier to the bands. A layer's band edges are calculated apart, in the same functional on a k-mesh, and lined up by the potential at its inner atoms. They are the bulk material's, and lack a thin layer's confinement, though a monolayer's are those of the lone sheet. A crystal's have r²SCAN's shift from spin–orbit coupling, which nothing else has, and a glass's lie in the tails of its bands. Against 10 measured levels of dangling bonds at Si and SiC under SiO₂, HSE06 was 0.58 eV off on average (28% of the gap). That failed our check, as it did no better between like cases than predicting no change. On Si its +1/0 levels were on average 0.31 eV too low (28%), and its 0/−1 levels 0.13 eV too high (12%). On SiC those of a C adatom over a second-layer C, which may not be the measured centre, were 2.01 eV too high (62%). Against 46 measured levels of main-group defects in bulk crystals, placed in the middle of such stacks' channels, HSE06 gave a value for 43, and was 0.13 eV off on average (7% of the gap). That missed our marks, but beat predicting no change between like cases. Against 24 measured levels of transition metals placed likewise, HSE06 was 0.18 eV off on average (13% of the gap). That passed our check. Against 9 measured levels in insulators, which are less surely assigned, HSE06 gave a value for 7, and was 0.54 eV off on average (8% of the insulator's calculated gap), mostly too low. That missed our marks, but beat predicting no change between like cases. Against 36 measured valence offsets at insulators, HSE06 was 0.73 eV off on average (36% of their size), mostly too low. That missed our marks, but beat predicting no change between like cases. HSE06's isotropic hyperfine couplings were a median of 22% from 9 measured ones. That missed our marks, but beat predicting no change between like cases."}, {"for": ["75%: a dangling bond on Ge, backed by two Ge and one Si, 0.5 Å into the Si₀.₂₅Ge₀.₇₅ from interface 2, relaxed Si₀.₂₅Ge₀.₇₅(001) under SiO₂ (at H109), from the valence edge of Si₀.₂₅Ge₀.₇₅"], "about": "Plane-wave PAW DFT, with waves that fade out about a cutoff of 510 eV and end at 561, the one k-point (¼, ¼, ¼) and 0.01 eV of Gaussian smearing. The meta-GGA r²SCAN and the screened hybrid HSE06 each relaxed all the atoms, at a fixed lattice. Each cell is a periodic stack of 200 to 350 atoms or so, and a charge's images are corrected for in a model of layered dielectrics. Each charge has the lowest form that a search found near that site with the charge kept at the defect. Where a level lies outside the stack's gap, one of its charges is only metastable, and may lie several eV over a form that gives its carrier to the bands. A layer's band edges are calculated apart, in the same functional on a k-mesh, and lined up by the potential at its inner atoms. They are the bulk material's, and lack a thin layer's confinement, though a monolayer's are those of the lone sheet. A crystal's have r²SCAN's shift from spin–orbit coupling, which nothing else has, and a glass's lie in the tails of its bands. Against 10 measured levels of dangling bonds at Si and SiC under SiO₂, HSE06 was 0.58 eV off on average (28% of the gap). That failed our check, as it did no better between like cases than predicting no change. On Si its +1/0 levels were on average 0.31 eV too low (28%), and its 0/−1 levels 0.13 eV too high (12%). On SiC those of a C adatom over a second-layer C, which may not be the measured centre, were 2.01 eV too high (62%). Against 46 measured levels of main-group defects in bulk crystals, placed in the middle of such stacks' channels, HSE06 gave a value for 43, and was 0.13 eV off on average (7% of the gap). That missed our marks, but beat predicting no change between like cases. Against 24 measured levels of transition metals placed likewise, HSE06 was 0.18 eV off on average (13% of the gap). That passed our check. Against 9 measured levels in insulators, which are less surely assigned, HSE06 gave a value for 7, and was 0.54 eV off on average (8% of the insulator's calculated gap), mostly too low. That missed our marks, but beat predicting no change between like cases. Against 36 measured valence offsets at insulators, HSE06 was 0.73 eV off on average (36% of their size), mostly too low. That missed our marks, but beat predicting no change between like cases. HSE06's isotropic hyperfine couplings were a median of 22% from 9 measured ones. That missed our marks, but beat predicting no change between like cases. On SiO₂ on relaxed Si₀.₂₅Ge₀.₇₅(001): The alloy's order has two planes of pure Ge and two of half Ge in turn, which a trend with depth will follow."}], "members": [{"member": "25%: a dangling bond on Ge, backed by three Si, 0.6 Å into the Si₀.₇₅Ge₀.₂₅ from interface 2, relaxed Si₀.₇₅Ge₀.₂₅(001) under SiO₂ (at H109), from the valence edge of Si₀.₇₅Ge₀.₂₅", "HSE06": 1.35, "HISS": 1.31, "r²SCAN": 1.6}, {"member": "50%: a dangling bond on Ge, backed by two Si and one Ge, 0.5 Å into the Si₀.₅Ge₀.₅ from interface 2, relaxed Si₀.₅Ge₀.₅(001) under SiO₂ (at H109), from the valence edge of Si₀.₅Ge₀.₅", "HSE06": 1.5, "HISS": 1.48, "r²SCAN": 1.7}, {"member": "75%: a dangling bond on Ge, backed by two Ge and one Si, 0.5 Å into the Si₀.₂₅Ge₀.₇₅ from interface 2, relaxed Si₀.₂₅Ge₀.₇₅(001) under SiO₂ (at H109), from the valence edge of Si₀.₂₅Ge₀.₇₅", "HSE06": 1.54, "HISS": 1.53, "r²SCAN": 1.69}], "agreement": {"margin": 0.05, "all methods": {"on_each_member's_sign": {"agree": 3, "disagree": 0}, "on_each_pair's_order": {"agree": 2, "disagree": 0, "too_close_to_tell": 1}}, "HISS against HSE06": {"on_each_member's_sign": {"agree": 3, "disagree": 0}, "on_each_pair's_order": {"agree": 2, "disagree": 0, "too_close_to_tell": 1}, "mean_difference": -0.0233, "mean_absolute_difference_as_percent_of_the_mean_size": 1.6, "mean_absolute_difference_in_changes_between_members_as_percent_of_their_mean_size": 15.8}, "r²SCAN against HSE06": {"on_each_member's_sign": {"agree": 3, "disagree": 0}, "on_each_pair's_order": {"agree": 2, "disagree": 0, "too_close_to_tell": 1}, "mean_difference": 0.2, "mean_absolute_difference_as_percent_of_the_mean_size": 13.7, "mean_absolute_difference_in_changes_between_members_as_percent_of_their_mean_size": 52.6}}}, {"quantity": "the formation energy of charge 0, in eV, from the site with its H, with atoms exchanged with their elements", "methods_and_checks": [{"for": ["25%: a dangling bond on Ge, backed by three Si, 0.6 Å into the Si₀.₇₅Ge₀.₂₅ from interface 2, relaxed Si₀.₇₅Ge₀.₂₅(001) under SiO₂ (at H109), from the valence edge of Si₀.₇₅Ge₀.₂₅"], "about": "Plane-wave PAW DFT, with waves that fade out about a cutoff of 510 eV and end at 561, the one k-point (¼, ¼, ¼) and 0.01 eV of Gaussian smearing. The meta-GGA r²SCAN and the screened hybrid HSE06 each relaxed all the atoms, at a fixed lattice. Each cell is a periodic stack of 200 to 350 atoms or so, and a charge's images are corrected for in a model of layered dielectrics. Each charge has the lowest form that a search found near that site with the charge kept at the defect. Where a level lies outside the stack's gap, one of its charges is only metastable, and may lie several eV over a form that gives its carrier to the bands. A layer's band edges are calculated apart, in the same functional on a k-mesh, and lined up by the potential at its inner atoms. They are the bulk material's, and lack a thin layer's confinement, though a monolayer's are those of the lone sheet. A crystal's have r²SCAN's shift from spin–orbit coupling, which nothing else has, and a glass's lie in the tails of its bands. Against 10 measured levels of dangling bonds at Si and SiC under SiO₂, HSE06 was 0.58 eV off on average (28% of the gap). That failed our check, as it did no better between like cases than predicting no change. On Si its +1/0 levels were on average 0.31 eV too low (28%), and its 0/−1 levels 0.13 eV too high (12%). On SiC those of a C adatom over a second-layer C, which may not be the measured centre, were 2.01 eV too high (62%). Against 46 measured levels of main-group defects in bulk crystals, placed in the middle of such stacks' channels, HSE06 gave a value for 43, and was 0.13 eV off on average (7% of the gap). That missed our marks, but beat predicting no change between like cases. Against 24 measured levels of transition metals placed likewise, HSE06 was 0.18 eV off on average (13% of the gap). That passed our check. Against 9 measured levels in insulators, which are less surely assigned, HSE06 gave a value for 7, and was 0.54 eV off on average (8% of the insulator's calculated gap), mostly too low. That missed our marks, but beat predicting no change between like cases. Against 36 measured valence offsets at insulators, HSE06 was 0.73 eV off on average (36% of their size), mostly too low. That missed our marks, but beat predicting no change between like cases. HSE06's isotropic hyperfine couplings were a median of 22% from 9 measured ones. That missed our marks, but beat predicting no change between like cases. On SiO₂ on relaxed Si₀.₇₅Ge₀.₂₅(001): The alloy's order has two planes of pure Si and two of half Ge in turn, which a trend with depth will follow."}, {"for": ["50%: a dangling bond on Ge, backed by two Si and one Ge, 0.5 Å into the Si₀.₅Ge₀.₅ from interface 2, relaxed Si₀.₅Ge₀.₅(001) under SiO₂ (at H109), from the valence edge of Si₀.₅Ge₀.₅"], "about": "Plane-wave PAW DFT, with waves that fade out about a cutoff of 510 eV and end at 561, the one k-point (¼, ¼, ¼) and 0.01 eV of Gaussian smearing. The meta-GGA r²SCAN and the screened hybrid HSE06 each relaxed all the atoms, at a fixed lattice. Each cell is a periodic stack of 200 to 350 atoms or so, and a charge's images are corrected for in a model of layered dielectrics. Each charge has the lowest form that a search found near that site with the charge kept at the defect. Where a level lies outside the stack's gap, one of its charges is only metastable, and may lie several eV over a form that gives its carrier to the bands. A layer's band edges are calculated apart, in the same functional on a k-mesh, and lined up by the potential at its inner atoms. They are the bulk material's, and lack a thin layer's confinement, though a monolayer's are those of the lone sheet. A crystal's have r²SCAN's shift from spin–orbit coupling, which nothing else has, and a glass's lie in the tails of its bands. Against 10 measured levels of dangling bonds at Si and SiC under SiO₂, HSE06 was 0.58 eV off on average (28% of the gap). That failed our check, as it did no better between like cases than predicting no change. On Si its +1/0 levels were on average 0.31 eV too low (28%), and its 0/−1 levels 0.13 eV too high (12%). On SiC those of a C adatom over a second-layer C, which may not be the measured centre, were 2.01 eV too high (62%). Against 46 measured levels of main-group defects in bulk crystals, placed in the middle of such stacks' channels, HSE06 gave a value for 43, and was 0.13 eV off on average (7% of the gap). That missed our marks, but beat predicting no change between like cases. Against 24 measured levels of transition metals placed likewise, HSE06 was 0.18 eV off on average (13% of the gap). That passed our check. Against 9 measured levels in insulators, which are less surely assigned, HSE06 gave a value for 7, and was 0.54 eV off on average (8% of the insulator's calculated gap), mostly too low. That missed our marks, but beat predicting no change between like cases. Against 36 measured valence offsets at insulators, HSE06 was 0.73 eV off on average (36% of their size), mostly too low. That missed our marks, but beat predicting no change between like cases. HSE06's isotropic hyperfine couplings were a median of 22% from 9 measured ones. That missed our marks, but beat predicting no change between like cases."}, {"for": ["75%: a dangling bond on Ge, backed by two Ge and one Si, 0.5 Å into the Si₀.₂₅Ge₀.₇₅ from interface 2, relaxed Si₀.₂₅Ge₀.₇₅(001) under SiO₂ (at H109), from the valence edge of Si₀.₂₅Ge₀.₇₅"], "about": "Plane-wave PAW DFT, with waves that fade out about a cutoff of 510 eV and end at 561, the one k-point (¼, ¼, ¼) and 0.01 eV of Gaussian smearing. The meta-GGA r²SCAN and the screened hybrid HSE06 each relaxed all the atoms, at a fixed lattice. Each cell is a periodic stack of 200 to 350 atoms or so, and a charge's images are corrected for in a model of layered dielectrics. Each charge has the lowest form that a search found near that site with the charge kept at the defect. Where a level lies outside the stack's gap, one of its charges is only metastable, and may lie several eV over a form that gives its carrier to the bands. A layer's band edges are calculated apart, in the same functional on a k-mesh, and lined up by the potential at its inner atoms. They are the bulk material's, and lack a thin layer's confinement, though a monolayer's are those of the lone sheet. A crystal's have r²SCAN's shift from spin–orbit coupling, which nothing else has, and a glass's lie in the tails of its bands. Against 10 measured levels of dangling bonds at Si and SiC under SiO₂, HSE06 was 0.58 eV off on average (28% of the gap). That failed our check, as it did no better between like cases than predicting no change. On Si its +1/0 levels were on average 0.31 eV too low (28%), and its 0/−1 levels 0.13 eV too high (12%). On SiC those of a C adatom over a second-layer C, which may not be the measured centre, were 2.01 eV too high (62%). Against 46 measured levels of main-group defects in bulk crystals, placed in the middle of such stacks' channels, HSE06 gave a value for 43, and was 0.13 eV off on average (7% of the gap). That missed our marks, but beat predicting no change between like cases. Against 24 measured levels of transition metals placed likewise, HSE06 was 0.18 eV off on average (13% of the gap). That passed our check. Against 9 measured levels in insulators, which are less surely assigned, HSE06 gave a value for 7, and was 0.54 eV off on average (8% of the insulator's calculated gap), mostly too low. That missed our marks, but beat predicting no change between like cases. Against 36 measured valence offsets at insulators, HSE06 was 0.73 eV off on average (36% of their size), mostly too low. That missed our marks, but beat predicting no change between like cases. HSE06's isotropic hyperfine couplings were a median of 22% from 9 measured ones. That missed our marks, but beat predicting no change between like cases. On SiO₂ on relaxed Si₀.₂₅Ge₀.₇₅(001): The alloy's order has two planes of pure Ge and two of half Ge in turn, which a trend with depth will follow."}], "members": [{"member": "25%: a dangling bond on Ge, backed by three Si, 0.6 Å into the Si₀.₇₅Ge₀.₂₅ from interface 2, relaxed Si₀.₇₅Ge₀.₂₅(001) under SiO₂ (at H109), from the valence edge of Si₀.₇₅Ge₀.₂₅", "HSE06": 1.02, "HISS": 1.1, "r²SCAN": 0.99}, {"member": "50%: a dangling bond on Ge, backed by two Si and one Ge, 0.5 Å into the Si₀.₅Ge₀.₅ from interface 2, relaxed Si₀.₅Ge₀.₅(001) under SiO₂ (at H109), from the valence edge of Si₀.₅Ge₀.₅", "HSE06": 1.02, "HISS": 1.1, "r²SCAN": 0.99}, {"member": "75%: a dangling bond on Ge, backed by two Ge and one Si, 0.5 Å into the Si₀.₂₅Ge₀.₇₅ from interface 2, relaxed Si₀.₂₅Ge₀.₇₅(001) under SiO₂ (at H109), from the valence edge of Si₀.₂₅Ge₀.₇₅", "HSE06": 1.01, "HISS": 1.09, "r²SCAN": 0.97}], "agreement": {"margin": 0.05, "all methods": {"on_each_member's_sign": {"agree": 3, "disagree": 0}, "on_each_pair's_order": {"agree": 0, "disagree": 0, "too_close_to_tell": 3}}, "HISS against HSE06": {"on_each_member's_sign": {"agree": 3, "disagree": 0}, "on_each_pair's_order": {"agree": 0, "disagree": 0, "too_close_to_tell": 3}, "mean_difference": 0.08, "mean_absolute_difference_as_percent_of_the_mean_size": 7.9, "mean_absolute_difference_in_changes_between_members_as_percent_of_their_mean_size": null}, "r²SCAN against HSE06": {"on_each_member's_sign": {"agree": 3, "disagree": 0}, "on_each_pair's_order": {"agree": 0, "disagree": 0, "too_close_to_tell": 3}, "mean_difference": -0.0333, "mean_absolute_difference_as_percent_of_the_mean_size": 3.3, "mean_absolute_difference_in_changes_between_members_as_percent_of_their_mean_size": null}}}, {"quantity": "the formation energy of charge −1, in eV, from the site with its H, with atoms exchanged with their elements and the Fermi level at the valence edge that each member names", "methods_and_checks": [{"for": ["25%: a dangling bond on Ge, backed by three Si, 0.6 Å into the Si₀.₇₅Ge₀.₂₅ from interface 2, relaxed Si₀.₇₅Ge₀.₂₅(001) under SiO₂ (at H109), from the valence edge of Si₀.₇₅Ge₀.₂₅"], "about": "Plane-wave PAW DFT, with waves that fade out about a cutoff of 510 eV and end at 561, the one k-point (¼, ¼, ¼) and 0.01 eV of Gaussian smearing. The meta-GGA r²SCAN and the screened hybrid HSE06 each relaxed all the atoms, at a fixed lattice. Each cell is a periodic stack of 200 to 350 atoms or so, and a charge's images are corrected for in a model of layered dielectrics. Each charge has the lowest form that a search found near that site with the charge kept at the defect. Where a level lies outside the stack's gap, one of its charges is only metastable, and may lie several eV over a form that gives its carrier to the bands. A layer's band edges are calculated apart, in the same functional on a k-mesh, and lined up by the potential at its inner atoms. They are the bulk material's, and lack a thin layer's confinement, though a monolayer's are those of the lone sheet. A crystal's have r²SCAN's shift from spin–orbit coupling, which nothing else has, and a glass's lie in the tails of its bands. Against 10 measured levels of dangling bonds at Si and SiC under SiO₂, HSE06 was 0.58 eV off on average (28% of the gap). That failed our check, as it did no better between like cases than predicting no change. On Si its +1/0 levels were on average 0.31 eV too low (28%), and its 0/−1 levels 0.13 eV too high (12%). On SiC those of a C adatom over a second-layer C, which may not be the measured centre, were 2.01 eV too high (62%). Against 46 measured levels of main-group defects in bulk crystals, placed in the middle of such stacks' channels, HSE06 gave a value for 43, and was 0.13 eV off on average (7% of the gap). That missed our marks, but beat predicting no change between like cases. Against 24 measured levels of transition metals placed likewise, HSE06 was 0.18 eV off on average (13% of the gap). That passed our check. Against 9 measured levels in insulators, which are less surely assigned, HSE06 gave a value for 7, and was 0.54 eV off on average (8% of the insulator's calculated gap), mostly too low. That missed our marks, but beat predicting no change between like cases. Against 36 measured valence offsets at insulators, HSE06 was 0.73 eV off on average (36% of their size), mostly too low. That missed our marks, but beat predicting no change between like cases. HSE06's isotropic hyperfine couplings were a median of 22% from 9 measured ones. That missed our marks, but beat predicting no change between like cases. On SiO₂ on relaxed Si₀.₇₅Ge₀.₂₅(001): The alloy's order has two planes of pure Si and two of half Ge in turn, which a trend with depth will follow."}, {"for": ["50%: a dangling bond on Ge, backed by two Si and one Ge, 0.5 Å into the Si₀.₅Ge₀.₅ from interface 2, relaxed Si₀.₅Ge₀.₅(001) under SiO₂ (at H109), from the valence edge of Si₀.₅Ge₀.₅"], "about": "Plane-wave PAW DFT, with waves that fade out about a cutoff of 510 eV and end at 561, the one k-point (¼, ¼, ¼) and 0.01 eV of Gaussian smearing. The meta-GGA r²SCAN and the screened hybrid HSE06 each relaxed all the atoms, at a fixed lattice. Each cell is a periodic stack of 200 to 350 atoms or so, and a charge's images are corrected for in a model of layered dielectrics. Each charge has the lowest form that a search found near that site with the charge kept at the defect. Where a level lies outside the stack's gap, one of its charges is only metastable, and may lie several eV over a form that gives its carrier to the bands. A layer's band edges are calculated apart, in the same functional on a k-mesh, and lined up by the potential at its inner atoms. They are the bulk material's, and lack a thin layer's confinement, though a monolayer's are those of the lone sheet. A crystal's have r²SCAN's shift from spin–orbit coupling, which nothing else has, and a glass's lie in the tails of its bands. Against 10 measured levels of dangling bonds at Si and SiC under SiO₂, HSE06 was 0.58 eV off on average (28% of the gap). That failed our check, as it did no better between like cases than predicting no change. On Si its +1/0 levels were on average 0.31 eV too low (28%), and its 0/−1 levels 0.13 eV too high (12%). On SiC those of a C adatom over a second-layer C, which may not be the measured centre, were 2.01 eV too high (62%). Against 46 measured levels of main-group defects in bulk crystals, placed in the middle of such stacks' channels, HSE06 gave a value for 43, and was 0.13 eV off on average (7% of the gap). That missed our marks, but beat predicting no change between like cases. Against 24 measured levels of transition metals placed likewise, HSE06 was 0.18 eV off on average (13% of the gap). That passed our check. Against 9 measured levels in insulators, which are less surely assigned, HSE06 gave a value for 7, and was 0.54 eV off on average (8% of the insulator's calculated gap), mostly too low. That missed our marks, but beat predicting no change between like cases. Against 36 measured valence offsets at insulators, HSE06 was 0.73 eV off on average (36% of their size), mostly too low. That missed our marks, but beat predicting no change between like cases. HSE06's isotropic hyperfine couplings were a median of 22% from 9 measured ones. That missed our marks, but beat predicting no change between like cases."}, {"for": ["75%: a dangling bond on Ge, backed by two Ge and one Si, 0.5 Å into the Si₀.₂₅Ge₀.₇₅ from interface 2, relaxed Si₀.₂₅Ge₀.₇₅(001) under SiO₂ (at H109), from the valence edge of Si₀.₂₅Ge₀.₇₅"], "about": "Plane-wave PAW DFT, with waves that fade out about a cutoff of 510 eV and end at 561, the one k-point (¼, ¼, ¼) and 0.01 eV of Gaussian smearing. The meta-GGA r²SCAN and the screened hybrid HSE06 each relaxed all the atoms, at a fixed lattice. Each cell is a periodic stack of 200 to 350 atoms or so, and a charge's images are corrected for in a model of layered dielectrics. Each charge has the lowest form that a search found near that site with the charge kept at the defect. Where a level lies outside the stack's gap, one of its charges is only metastable, and may lie several eV over a form that gives its carrier to the bands. A layer's band edges are calculated apart, in the same functional on a k-mesh, and lined up by the potential at its inner atoms. They are the bulk material's, and lack a thin layer's confinement, though a monolayer's are those of the lone sheet. A crystal's have r²SCAN's shift from spin–orbit coupling, which nothing else has, and a glass's lie in the tails of its bands. Against 10 measured levels of dangling bonds at Si and SiC under SiO₂, HSE06 was 0.58 eV off on average (28% of the gap). That failed our check, as it did no better between like cases than predicting no change. On Si its +1/0 levels were on average 0.31 eV too low (28%), and its 0/−1 levels 0.13 eV too high (12%). On SiC those of a C adatom over a second-layer C, which may not be the measured centre, were 2.01 eV too high (62%). Against 46 measured levels of main-group defects in bulk crystals, placed in the middle of such stacks' channels, HSE06 gave a value for 43, and was 0.13 eV off on average (7% of the gap). That missed our marks, but beat predicting no change between like cases. Against 24 measured levels of transition metals placed likewise, HSE06 was 0.18 eV off on average (13% of the gap). That passed our check. Against 9 measured levels in insulators, which are less surely assigned, HSE06 gave a value for 7, and was 0.54 eV off on average (8% of the insulator's calculated gap), mostly too low. That missed our marks, but beat predicting no change between like cases. Against 36 measured valence offsets at insulators, HSE06 was 0.73 eV off on average (36% of their size), mostly too low. That missed our marks, but beat predicting no change between like cases. HSE06's isotropic hyperfine couplings were a median of 22% from 9 measured ones. That missed our marks, but beat predicting no change between like cases. On SiO₂ on relaxed Si₀.₂₅Ge₀.₇₅(001): The alloy's order has two planes of pure Ge and two of half Ge in turn, which a trend with depth will follow."}], "members": [{"member": "25%: a dangling bond on Ge, backed by three Si, 0.6 Å into the Si₀.₇₅Ge₀.₂₅ from interface 2, relaxed Si₀.₇₅Ge₀.₂₅(001) under SiO₂ (at H109), from the valence edge of Si₀.₇₅Ge₀.₂₅", "HSE06": 1.33, "HISS": 1.73, "r²SCAN": 1.05}, {"member": "50%: a dangling bond on Ge, backed by two Si and one Ge, 0.5 Å into the Si₀.₅Ge₀.₅ from interface 2, relaxed Si₀.₅Ge₀.₅(001) under SiO₂ (at H109), from the valence edge of Si₀.₅Ge₀.₅", "HSE06": 1.16, "HISS": 1.54, "r²SCAN": 0.9}, {"member": "75%: a dangling bond on Ge, backed by two Ge and one Si, 0.5 Å into the Si₀.₂₅Ge₀.₇₅ from interface 2, relaxed Si₀.₂₅Ge₀.₇₅(001) under SiO₂ (at H109), from the valence edge of Si₀.₂₅Ge₀.₇₅", "HSE06": 1.02, "HISS": 1.39, "r²SCAN": 0.76}], "agreement": {"margin": 0.05, "all methods": {"on_each_member's_sign": {"agree": 3, "disagree": 0}, "on_each_pair's_order": {"agree": 3, "disagree": 0}}, "HISS against HSE06": {"on_each_member's_sign": {"agree": 3, "disagree": 0}, "on_each_pair's_order": {"agree": 3, "disagree": 0}, "mean_difference": 0.383, "mean_absolute_difference_as_percent_of_the_mean_size": 32.8, "mean_absolute_difference_in_changes_between_members_as_percent_of_their_mean_size": 9.7}, "r²SCAN against HSE06": {"on_each_member's_sign": {"agree": 3, "disagree": 0}, "on_each_pair's_order": {"agree": 3, "disagree": 0}, "mean_difference": -0.267, "mean_absolute_difference_as_percent_of_the_mean_size": 22.8, "mean_absolute_difference_in_changes_between_members_as_percent_of_their_mean_size": 6.5}}}]}